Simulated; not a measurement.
{"formula": "KHgF4", "space_group": "I4/mcm", "property": "refractive index and optical absorption", "method": {"name": "r²SCAN by independent particles, moved to HSE06's gap, without excitons, local fields, phonons or spin–orbit coupling", "program": "dft", "known_error": "We have no test on magnets, and in our tests on 54 other crystals with direct gaps over 1.2 eV, it missed the refractive index measured below the gap by 3% on average."}, "notes": ["Spin–orbit coupling, which is left out, narrows the band gap by an estimated 0.07 eV, and may move the onsets by as much.", "The onsets share the error of HSE06's gap. We have no test on such magnets, and in our tests on 44 magnetic insulators of 3d metals HSE06 missed the measured gap by 0.7 eV on average.", "The remaining notes are on the crystal's structure and ground state.", "r²SCAN can choose the wrong magnetic order, or give one to a crystal that really has none."], "caution": "Some of these results are doubtful; see the notes after them.", "structure": {"cell": {"a": 5.777, "c": 12.06}, "sites": [["K", "4a", 0, 0, 0.25], ["Hg", "4d", 0, 0.5, 0], ["F", "16l", 0.1871, 0.6871, 0.1135]], "relaxed_in": "r²SCAN", "starting_structure": "a guess, made by putting other elements into another crystal's structure, and relaxing or resizing it with learned potentials"}, "values": {"refractive_index_at_long_wavelengths": 1.67, "electronic_permittivity": 2.8, "refractive_index_at_589_nm": 1.75, "refractive_index_at_589_nm_by_polarisation": {"across c": 1.71, "along c": 1.84}, "birefringence_at_long_wavelengths": 0.091, "birefringence_at_589_nm": 0.135, "abbe_number": null, "onset_of_direct_absorption_at_1_per_μm_eV": 2.39, "onset_above_band_gap_eV": 0.02, "onset_of_direct_absorption_at_10_per_μm_eV": 2.41, "direct_absorption_at_589_nm_per_μm": 0, "efficiency_of_an_ideal_solar_cell_0.5_μm_thick_by_direct_absorption_percent": 2.7}, "ground_state": {"method": "r²SCAN", "program": "dft", "energy_above_hull_meV_per_atom": 0, "magnetic_order": "antiferromagnetic"}, "notes_on_the_results": {"notes": ["Every transition is moved up by 1.32 eV, which makes the least direct gap 2.39 eV, as in HSE06. That is also its band gap, to within 0.02 eV.", "The transition across r²SCAN's least direct gap is forbidden or nearly so: its Kane energy 2|p|²/m is under 0.01 eV. The first transition at that point whose mean Kane energy is 1 eV or more lies 2.37 eV higher. But absorption is strong just above that gap, so the transition across the least direct gap doesn't describe the edge.", "Up to 9 eV, the mean ε₂, smoothed by 0.1 eV, has peaks of 2.6 at 4.1 eV and 7.3 at 5.2 eV.", "The mean index doesn't rise from 656 nm to 486, where it is 1.73 and 1.69, so it has no Abbe number.", "Sunlight (AM1.5G) offers 7.9 mA/cm² above the band gap of 2.37 eV, of which a film 500 nm thick on a mirror, with no reflection at its front, absorbs 1.4. With only the radiative loss of a perfect absorber with that gap, a film's efficiency would be 2.7%. That is as uncertain as the absorption near the edge.", "The shift exceeds the gap that it corrects, so the strength of the absorption near the edge is uncertain. Where that absorption is strong, the index is uncertain too, even at long wavelengths. In a magnet one shift for all transitions is crude, and those within an ion's own shell, which colour many such crystals, are missing. If p, d or f levels of Hg form a band edge, spin–orbit coupling mixes them, which can brighten a weak or forbidden transition, though not one that parity forbids.", "The remaining notes are on the crystal's structure and ground state.", "At its size, the gap in r²SCAN is typically 20 to 40% too narrow, by our tests, and can be under half the real one."]}, "run_times": {"this_property": ["HSE06 single point with band energies (24 atoms, 16 k-points, bands at 5 k-points, spin-polarised): 32 s on 16 vCPUs (AMD EPYC).", "r²SCAN single point with independent-particle optics (24 atoms, 100 k-points, 50-point k-mesh for the optics, 196 bands, k·p interpolation between the k-points, spin-polarised): 38 s on 16 vCPUs (AMD EPYC).", "r²SCAN single point with independent-particle optics (24 atoms, 100 k-points, 1 k-point for the optics, 33 empty bands, spin-polarised): 29 s on 16 vCPUs (AMD EPYC).", "Together these used 26 vCPU-minutes."]}}